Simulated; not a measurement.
{"property": "binding of a point defect to a dislocation", "host": "GaN", "host_structure": "wurtzite", "dislocation": "threading screw (c-type) dislocation", "burgers_vector": "[0001], 5.18 Å long", "line": "[0001]", "form": "a bonding that the learned potential proposed", "defect": "Cr in place of Ga", "series": ["Substitutes for Ga, and its vacancy, at the threading screw (c-type) dislocation in GaN, by defect", "Cr in place of Ga at the dislocations of GaN, by dislocation"], "definition": "The defect's energy in the perfect crystal less that at its best place found at the core, each over the same cell without it, so that a positive value means attraction. The defect is defined by the atoms added and removed, and may take any shape. The main value has the Fermi level at the middle of each method's own gap, and on each side the charge that HSE06 makes stable there, among those found. The cores' own bands keep their filling.", "cell": "A periodic cell of 672 atoms, 10.4 Å long along the line, has two straight dislocations of opposite sign. Each lies 18 Å from the nearest other, and the cell was strained to cancel its mean stress, except along the line. One dislocation takes the defect.", "method": "Plane-wave PAW DFT in our DFT code, at 0 K, with no vibrations or spin–orbit coupling. Every run has a cutoff of 330 eV (the middle of its fade, and below the program's default for many elements) and Gaussian smearing of 0.01 eV. r²SCAN relaxed the structures, at its own lattice. The values in HSE06 and a dielectric-dependent r²SCAN hybrid (18.4% exact exchange, which is 1/ε∞ in r²SCAN) are single points on those. Each supercell's energy follows our DFT code's search for lower electronic states, magnetic ones included. The reference is a perfect supercell of 672 atoms with the same length along the line. Forces are under 0.02 eV/Å, at the k-point (¼, ¼, ¼). Charged cells have Kumagai and Oba's correction, with r²SCAN's static permittivity (a mean of 9.9), and the two cells are aligned by the potential at the atoms farthest from the cores. A charge counts only where our own test finds its carriers bound to the defect, and not spread through the cell or along a core. A carrier that only a hybrid's own relaxation would trap is missed.", "search": "At the core the learned potential PET-OMat made 62 relaxations, from unlike sites and from random leaps. At each charge of the main search another learned potential relaxed 42 starts. DFT relaxed 16 structures: the lowest of those and some sites picked for their strain or bonding, and at other charges its own lowest. The perfect crystal was searched likewise, with 3 in DFT.", "known_errors": "This kind of calculation missed its small check against measurements. In Si, r²SCAN binds neutral O 44% and neutral B 90% more strongly than measured, and neutral Au 53% more weakly, though measurements average over sites. A weaker check of sites, mostly against images of nitride alloys, passed with 9 of 10: in eight cases in GaN, AlN and diamond (four from one experiment) r²SCAN puts the solute on the observed side of the core, as its size alone would, and in GaN it picks the dislocation that gathers more Al, but not the one that gathers more Mg. Binding energies in other hosts, and the charge levels, are unchecked. In 15 repeats, a cell with 1.8 times the atoms changed r²SCAN's binding by 0.025 eV (3%) on average, and by up to 0.08 eV (20%) for a charged dopant in GaAs. In 5, a longer line changed it by 0.016 eV (1%) on average. In 29 random cases, two searches from different seeds, one twice as wide and neither with exchanges of atoms, gave main values within 0.05 eV in 25. For a vacancy and an interstitial in SiC they differed by 0.6 and 0.7 eV (19 and 66%). In 6 cases the energy at some charge differed by over 0.1 eV, so the other charges and the levels are less sure. On 67 bindings in 14 semiconductors, r²SCAN in VASP differed by 0.024 eV (2%) on average, and at most by 0.18 eV (43%), for Cu in InP. That leaves out five in which VASP ended in another spin state, and those in which it gave no value. In 58 tests of r²SCAN, PBEsol and RPBE on small cells, these settings gave forces within 0.5% of those at 600 eV with the default cores.", "charge": {"at_the_core": 1, "in_the_perfect_crystal": 1}, "binding_energy_eV": {"r²SCAN": 1.08, "HSE06": 1.16, "dielectric-dependent r²SCAN hybrid": 1.12}, "agreement": "All find attraction. They span 0.08 eV, or 7% of their mean size.", "by_charge": {"+2": {"r²SCAN at the core": "3 N at 1.69–1.96 Å, 1.0 μB", "r²SCAN in the perfect crystal": "not calculated"}, "+1": {"r²SCAN at the core": "3 N at 1.77–1.98 Å, 2.0 μB", "r²SCAN in the perfect crystal": "4 N at 1.88–1.89 Å, 2.0 μB", "binding_eV": {"r²SCAN": 1.08, "HSE06": 1.16}}, "0": {"r²SCAN at the core": "4 N at 1.90–2.20 Å, 3.0 μB", "r²SCAN in the perfect crystal": "4 N at 1.96–1.99 Å, 3.0 μB", "binding_eV": {"r²SCAN": 1.39, "HSE06": 1.32}}, "−1": {"r²SCAN at the core": "4 N at 2.01–2.24 Å, 4.0 μB", "r²SCAN in the perfect crystal": "4 N at 2.01–2.08 Å, 4.0 μB, and metastable, as freeing carriers to a band gains 0.34 eV"}}, "charge_levels": {"about": "Transitions between the charges that count, in eV above the perfect crystal's valence edge, so with no shallow, hydrogen-like ones. HSE06 has only the charges that r²SCAN makes stable, or nearly so, in or near its gap, at the core or in the crystal. The core's are given only within the window in which the clean core stays neutral, as judged by the clean array's bands and by opening a bond to trap two carriers, with like trials of one.", "r²SCAN": {"crystal's_gap": 2.37, "in_the_perfect_crystal": {"+1/0": 1.82}, "window": [1.02, 2.25], "at_the_core": {"+2/+1": 1.12, "+1/0": 1.51}, "binding_eV_with_the_Fermi_level_at_the_window's_ends": [1.18, 1.39]}, "HSE06": {"crystal's_gap": 3.21, "in_the_perfect_crystal": {"+1/0": 2.01, "0/−1": 3.01}, "window": [1.36, 3.07], "at_the_core": {"+2/+1": 1.46, "+1/0": 1.85, "0/−1": 2.73}, "binding_eV_with_the_Fermi_level_at_the_window's_ends": [1.25, 1.6]}}, "by_place": {"about": "r²SCAN's binding at each unlike place that it relaxed, with the charge 0 there and in the perfect crystal.", "columns": ["x from the core's middle (Å)", "y", "the clean site's volume (% over the crystal's)", "nearest atoms", "binding (eV)"], "rows": [[1.8, 2.0, 2.4, "4 N at 1.90–2.20 Å", 1.39], [0.2, 3.0, 0.9, "4 N at 1.90–2.20 Å", 1.37], [-1.5, 0.6, 7.6, "3 N + 1 Ga at 1.90–2.35 Å", 1.24], [1.9, 0.4, -2.9, "4 N at 1.89–2.06 Å", 1.14], [0.5, -0.9, 9.0, "3 N + 2 Ga at 1.90–2.35 Å", 0.79], [1.9, -3.5, -3.5, "4 N at 1.93–1.96 Å", 0.69], [-10.8, -8.8, 0.0, "4 N at 1.96–1.99 Å", 0.02, "between the dislocations"]]}, "structures_in_r²SCAN": {"about": "Of the main states. Atoms are given in Å from the guest, with z along the line, and at the core y normal to {1-100}. The crystal's nearest neighbours are 1.95 Å apart. A Löwdin charge depends on its basis, and suits only a comparison of the two places.", "clean_core": {"period_ang": 5.18, "in_5.18_ang_of_line": {"rings_of_3_4_5_or_7_atoms": {"4": 2, "7": 12}, "atoms_without_their_four_usual_neighbours": {"Ga bonded to 1 Ga and 3 N": 2, "N bonded to 3 Ga and 1 N": 2}}, "shortest_and_longest_bonds_ang": {"Ga–N": [1.88, 2.18], "Ga–Ga": [2.25, 2.25], "N–N": [1.48, 1.48]}, "least_and_greatest_bond_angle_deg": [73, 135]}, "at_the_core": {"ang_from_the_core's_middle": 1.7, "clean_site's_Voronoi_volume_percent_over_the_crystal's": 7.6, "clean_site's_neighbours": {"Ga": 1, "N": 3}, "electron's_potential_energy_at_the_clean_site_over_the_far_atoms'_eV": 0.17, "nearest_atoms": "3 N at 1.77–1.98 Å", "ang_off_its_site": 0.25, "host_atoms_that_moved_over_0.3_bonds": 0, "Lowdin_charge_e": 0.98, "moment_added_to_the_cell_muB": 2.0, "guest's_Hirshfeld_moment_muB": 1.95, "charge_correction_eV": 0.06, "atoms": ["Cr 0.00 0.00 0.00", "N 0.81 -0.30 1.55", "N -1.39 -1.21 -0.20", "N 0.12 1.53 -1.25", "Ga 1.71 -1.32 -0.90", "Ga 0.29 1.59 1.97", "Ga -1.25 -1.11 -2.21", "Ga -1.36 2.55 -0.44", "N 1.80 -1.03 2.15", "Ga -2.98 -0.21 0.20", "N 1.72 2.55 0.79", "N -1.37 2.45 1.52", "Ga 1.78 2.51 -1.16", "Ga -1.30 -2.97 0.85", "N 0.36 -0.34 -3.34", "N 3.35 -0.31 -0.34", "N -2.99 1.56 -0.74"]}, "in_the_perfect_crystal": {"nearest_atoms": "4 N at 1.88–1.89 Å", "ang_off_its_site": 0.02, "host_atoms_that_moved_over_0.3_bonds": 0, "Lowdin_charge_e": 1.35, "moment_added_to_the_cell_muB": 2.0, "guest's_Hirshfeld_moment_muB": 1.85, "charge_correction_eV": 0.06, "atoms": ["Cr 0.00 0.00 0.00", "N -1.54 -0.89 -0.60", "N 0.00 1.78 -0.60", "N 1.54 -0.89 -0.60", "N 0.00 0.00 1.89", "Ga 0.00 1.84 -2.59", "Ga -1.59 -0.92 -2.59", "Ga 1.59 -0.92 -2.59", "Ga -1.61 -0.93 2.60", "Ga 1.61 -0.93 2.60", "Ga 0.00 1.86 2.60", "Ga -1.62 2.76 0.03", "Ga 1.62 2.76 0.03", "Ga -3.20 0.02 0.03", "Ga 3.20 0.02 0.03", "Ga 1.59 -2.78 0.03", "Ga -1.59 -2.78 0.03", "N 0.00 0.00 -3.22"]}}, "run_times": ["r²SCAN relaxation of the host alone in the dipole's cell, with a search for lower electronic states, in our DFT code (672 atoms): 733 s on 32 vCPUs (AMD EPYC).", "a search of a defect's sites and shapes, with the learned potential PET-OMat, 2 runs (672 atoms): 125 to 209 s each on 16 vCPUs (AMD EPYC).", "r²SCAN relaxation of the defect in the dipole's cell, with a search for lower electronic states, in our DFT code, 16 runs (672 atoms): 84 to 197 s each on one H100.", "relaxations with a learned potential, and not DFT, 7 runs (672 atoms): 6 to 12 s each on one shared H100.", "r²SCAN relaxation of the host after the guest has left, in the dipole's cell, with a search for lower electronic states, in our DFT code (672 atoms): 49 s on one H100.", "HSE06 single point of the defect in the dipole's cell, with a search for lower electronic states, in our DFT code, 4 runs (672 atoms): 198 to 285 s each on one H100.", "HSE06 single point of the host alone in the dipole's cell, with a search for lower electronic states, in our DFT code (672 atoms): 83 s on one H200.", "r²SCAN relaxation of carriers that the clean core traps, in the dipole's cell, with a search for lower electronic states, in our DFT code, 8 runs (672 atoms): 875 to 9,835 s each on 32 vCPUs (AMD EPYC, AMD EPYC 9755, Intel Xeon).", "HSE06 single point of carriers that the clean core traps, in the dipole's cell, with a search for lower electronic states, in our DFT code (672 atoms): 83 s on one H200.", "HSE06 single point of carriers that the clean core traps, in the dipole's cell, with a search for lower electronic states, in our DFT code, which lacked memory, which ended unfinished, 2 runs: 1,740 to 2,451 s each on 60 vCPUs (AMD EPYC).", "HSE06 single point of carriers that the clean core traps, in the dipole's cell, with a search for lower electronic states, in our DFT code, 2 runs (672 atoms): 4,085 to 4,305 s each on 32 vCPUs (Intel Xeon).", "dielectric-dependent r²SCAN hybrid single point of the defect in the dipole's cell, with a search for lower electronic states, in our DFT code (672 atoms): 241 s on one H100.", "dielectric-dependent r²SCAN hybrid single point of the host alone in the dipole's cell, with a search for lower electronic states, in our DFT code (672 atoms): 111 s on one H100.", "r²SCAN relaxation of the host alone in the perfect supercell, with a search for lower electronic states, in our DFT code (672 atoms): 531 s on 32 vCPUs (AMD EPYC).", "r²SCAN relaxation of the defect in the perfect supercell, with a search for lower electronic states, in our DFT code, 3 runs (672 atoms): 69 to 133 s each on one H100.", "HSE06 single point of the defect in the perfect supercell, with a search for lower electronic states, in our DFT code, 3 runs (672 atoms): 97 to 475 s each on one H100.", "HSE06 single point of the host alone in the perfect supercell, with a search for lower electronic states, in our DFT code (672 atoms): 81 s on one H100.", "dielectric-dependent r²SCAN hybrid single point of the defect in the perfect supercell, with a search for lower electronic states, in our DFT code (672 atoms): 121 s on one H100.", "dielectric-dependent r²SCAN hybrid single point of the host alone in the perfect supercell, with a search for lower electronic states, in our DFT code (672 atoms): 99 s on one H200."]}